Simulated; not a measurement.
{"formula": "La4N2Se3", "space_group": "C2/c", "property": "band gap", "method": {"name": "HSE06, without phonons or spin–orbit coupling, but for the values that name the coupling", "program": "dft", "known_error": "In our tests on 150 semiconductors to which it gave 1 to 4 eV, HSE06 missed the measured gap by 0.3 eV on average, and was up to about 1 eV too narrow in ionic ones."}, "notes": ["HSE06's band edges were sought on its k-mesh, at points where the ground state's bands lie at or near their edges, and where its own levels pointed to a narrower gap. So a place that symmetry doesn't fix is usually taken from those bands, and is only rough.", "Coordinates of k are in the reciprocal axes of the conventional cell."], "values": {"band_gap_eV": 2.39, "gap_type": "indirect, but nearly direct", "valence_top_at": "near k = (0.78, 0.31, −0.07)", "conduction_bottom_at": "near k = (0, 0.44, 0)", "least_direct_gap_eV": 2.41, "least_direct_gap_at": "near k = (0, 0.57, 0)", "band_gap_with_spin_orbit_eV": 2.37}, "structure": {"cell": {"a": 13.347, "b": 10.342, "c": 6.57, "beta": 89.96}, "sites": [["La", "8f", 0.1255, 0.1816, 0.0295], ["La", "8f", 0.1647, 0.422, 0.5741], ["N", "8f", 0.2058, 0.3745, 0.9164], ["Se", "4e", 0, 0.4031, 0.25], ["Se", "8f", 0.1162, 0.1308, 0.5356]], "relaxed_in": "r²SCAN+rVV10", "starting_structure": "a calculated one from the Materials Project"}, "ground_state": {"method": "r²SCAN+rVV10", "program": "dft", "energy_above_hull_meV_per_atom": 0, "band_gap_eV": 1.88, "magnetic_order": "none"}, "notes_on_the_results": {"notes": ["At their nearest, the two edges' k-points lie 0.20 Å⁻¹ apart.", "The gap with spin–orbit coupling is HSE06's, less the 0.02 eV that the coupling takes from the gap in r²SCAN on this structure."]}, "run_times": {"this_property": ["HSE06 single point with band energies (18 atoms, 36 k-points, bands at 5 k-points): 32 s on 32 vCPUs (AMD EPYC).", "r²SCAN single point (18 atoms, 24 k-points): 17 s on 4 vCPUs (AMD EPYC).", "r²SCAN single point (18 atoms, 90 k-points): 15 s on 16 vCPUs (AMD EPYC).", "r²SCAN single point with band energies, 3 runs (18 atoms, 24 k-points): from 12 s (bands at 63 k-points) to 19 s (bands at 66 k-points) on 16 vCPUs, summing to 46 s.", "r²SCAN single point with band energies (18 atoms, 24 k-points, bands at 15 k-points): 21 s on 4 vCPUs (AMD EPYC).", "r²SCAN+SOC single point with band energies (18 atoms, 24 k-points, with a search for the band edges over many further k-points): 32 s on 16 vCPUs (AMD EPYC).", "Together these used 44 vCPU-minutes.", "Of these, the runs added for a study of the band edges with spin–orbit coupling (methods run: r²SCAN, r²SCAN+SOC) used 27 vCPU-minutes.", "A calculation may also rest on runs that weren't added for it."]}}